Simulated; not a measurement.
{"formula": "Sr3PtAu2", "space_group": "Cmmm", "property": "Bader charges", "method": {"name": "r²SCAN, with Bader's analysis of the density", "program": "our DFT code", "known_error": "In our tests on over 100 crystals, our DFT code's and VASP's mean charges of an element differed by 0.01 e in the median, and by about 0.3 e at most, in perchlorates, where our DFT code's match a calculation with all the electrons."}, "notes": ["Sites are numbered by element in the order of the structure's list, and are given only where an element's atoms differ by 0.05 e or more.", "A Bader charge is not an oxidation state: in a salt it's usually smaller, and in an alloy it also counts how the atoms share the space.", "Our own script averages the atoms' charges, and gives any maximum of the density on a bond between two like atoms of a non-metal or metalloid to those atoms.", "Electrons between the atoms, as in an electride, count as an atom's unless the density has a maximum there.", "The values leave out spin–orbit coupling."], "values": {"mean_charges_e": {"Sr": 1.36, "Pt": -1.58, "Au": -1.24}, "charges_of_unlike_sites_e": {"Au1": -1.21, "Au2": -1.28, "Au3": -1.24}, "mean_basin_volumes_Å3": {"Sr": 18.8, "Pt": 34.3, "Au": 34.1}}, "structure": {"cell": {"a": 5.307, "b": 15.916, "c": 7.528}, "sites": [["Sr", "4k", 0, 0, 0.2446], ["Sr", "8n", 0, 0.3301, 0.2402], ["Pt", "4i", 0, 0.1637, 0], ["Au", "2b", 0.5, 0, 0], ["Au", "2c", 0.5, 0, 0.5], ["Au", "4j", 0, 0.1662, 0.5]], "relaxed_in": "r²SCAN", "starting_structure": "a calculated one from the Alexandria database"}, "ground_state": {"method": "r²SCAN", "program": "our DFT code", "energy_above_hull_meV_per_atom": 66, "magnetic_order": "none"}, "run_times": {"this_property": ["Our DFT code, r²SCAN single point with Bader charges (12 atoms, 320 k-points): 17 s on 16 vCPUs (Intel Xeon)."]}}